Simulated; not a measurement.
{"formula": "BaAu2P4", "space_group": "Fddd", "property": "Seebeck coefficient against doping and temperature", "of": {"carriers": "electrons"}, "method": {"name": "Boltzmann equation at a constant relaxation time, on HSE06's bands with spin–orbit coupling, as our own script fitted them to its levels and r²SCAN's", "program": "The DFT code and BoltzTraP2 26.3.1", "known_error": "In our tests on 16 doped crystals with gaps under 1 eV in r²SCAN, it missed 66 measured coefficients by 20 μV/K in the median, and nine in ten by under 70. Our checks add no k-points between the lines that a note describes, so a value can occasionally be off by several times what they show, above all where many bands cross near an edge, as in a supercell."}, "notes": ["Each mass is that of one parabolic band with as many electrons and the same conductivity or Seebeck coefficient. Those are of the electrons alone, and count the undoped crystal's own among them.", "The values without an axis are for grains of all orientations side by side.", "While one sign of carrier conducts, the coefficient depends on how the relaxation time changes with energy, and not on its length. The second set of values has scattering in proportion to the density of states, which in doped crystals missed measurements by more, nearly always falling short, and sometimes had the wrong sign.", "The highest power factor is sought among the dopings of 10¹⁷ to 10²¹ per cm³ that give the coefficient the carriers' own sign, and leave the Fermi level within 0.5 eV of the gap.", "Doping only moves the Fermi level in the static crystal's bands, which is crude at 10²¹ per cm³. Phonon drag and polarons are left out, and whether the crystal can be so doped or so heated isn't calculated."], "caution": "Some of these results are doubtful; see the notes after them.", "structure": {"origin_choice": 2, "cell": {"a": 6.456, "b": 9.061, "c": 22.313}, "sites": [["Ba", "8a", 0.125, 0.125, 0.125], ["Au", "16g", 0.125, 0.125, 0.2892], ["P", "32h", 0.0638, 0.0116, 0.546]], "relaxed_in": "r²SCAN", "starting_structure": "a measured one from the Crystallography Open Database"}, "values": {"net_doping_per_cm3": [1e+18, 1e+19, 1e+20, 1e+21], "seebeck_coefficient_microvolt_per_K": {"300 K": [-490, -301, -148, -52], "600 K": [-605, -424, -238, -93], "900 K": [21, -429, -294, -125]}, "seebeck_coefficient_with_scattering_by_density_of_states_microvolt_per_K": {"300 K": [-377, -188, -70, 2], "600 K": [-497, -316, -144, -31], "900 K": [156, -316, -203, -64]}, "seebeck_coefficient_by_axis_microvolt_per_K": {"a": {"300 K": [-486, -297, -146, -51], "600 K": [-592, -421, -236, -93], "900 K": [176, -392, -292, -123]}, "b": {"300 K": [-489, -300, -149, -58], "600 K": [-611, -428, -244, -104], "900 K": [-26, -445, -304, -136]}, "c": {"300 K": [-501, -311, -151, -39], "600 K": [-616, -419, -230, -68], "900 K": [-596, -469, -276, -99]}}, "conductivity_over_relaxation_time_1e18_per_ohm_m_s": {"300 K": [0.067, 0.65, 5.7, 42], "600 K": [0.054, 0.53, 5.0, 38], "900 K": [0.2, 0.47, 4.3, 35]}, "conductivity_over_relaxation_time_by_axis_1e18_per_ohm_m_s": {"a": {"300 K": [0.077, 0.75, 6.4, 47], "600 K": [0.061, 0.59, 5.6, 43], "900 K": [0.3, 0.54, 4.8, 38]}, "b": {"300 K": [0.083, 0.8, 7.0, 54], "600 K": [0.067, 0.66, 6.3, 51], "900 K": [0.24, 0.61, 5.6, 48]}, "c": {"300 K": [0.04, 0.4, 3.7, 25], "600 K": [0.033, 0.33, 3.1, 21], "900 K": [0.057, 0.27, 2.5, 18]}}, "undoped_seebeck_coefficient_microvolt_per_K": {"600 K": 215, "900 K": 177}, "undoped_seebeck_coefficient_with_scattering_by_density_of_states_microvolt_per_K": {"600 K": 221, "900 K": 280}, "undoped_seebeck_coefficient_by_axis_microvolt_per_K": {"a": {"600 K": 394, "900 K": 305}, "b": {"600 K": 170, "900 K": 135}, "c": {"600 K": -836, "900 K": -616}}, "undoped_conductivity_over_relaxation_time_1e18_per_ohm_m_s": {"600 K": 0.011, "900 K": 0.21}, "undoped_conductivity_over_relaxation_time_by_axis_1e18_per_ohm_m_s": {"a": {"600 K": 0.017, "900 K": 0.34}, "b": {"600 K": 0.013, "900 K": 0.25}, "c": {"600 K": 0.0024, "900 K": 0.042}}, "undoped_carriers_of_each_sign_per_cm3": {"600 K": 7.3e+16, "900 K": 1.6e+18}, "fermi_level_above_the_conduction_band_bottom_eV": {"300 K": [-0.07, -0.01, 0.07, 0.24], "600 K": [-0.22, -0.1, 0.03, 0.22], "900 K": [-0.35, -0.23, -0.04, 0.19]}, "conductivity_mass_in_electron_masses": {"300 K": [0.42, 0.43, 0.49, 0.67], "600 K": [0.53, 0.54, 0.56, 0.73], "900 K": [0.64, 0.64, 0.66, 0.81]}, "seebeck_mass_in_electron_masses": {"300 K": [0.97, 1.0, 1.3, 1.8], "600 K": [1.3, 1.4, 1.4, 1.7], "900 K": [1.5, 1.5, 1.5, 1.6]}, "highest_power_factor_over_relaxation_time_1e10_W_per_m_K2_s": {"300 K": 13, "600 K": 37, "900 K": 57}, "doping_at_that_power_factor_per_cm3": {"300 K": 2e+20, "600 K": 4e+20, "900 K": 6e+20}, "seebeck_coefficient_at_that_power_factor_microvolt_per_K": {"300 K": -115, "600 K": -137, "900 K": -158}, "gap_of_these_bands_eV": 0.74}, "ground_state": {"method": "r²SCAN", "program": "dft", "energy_above_hull_meV_per_atom": 0, "magnetic_order": "none"}, "notes_on_the_results": {"notes": ["The bands are r²SCAN's, corrected by a fit to HSE06's own levels at 36 k-points. Near the edges the fit misses a point that is left out of it by about 6 meV, on average.", "The bands have a gap of 0.74 eV, against a gap of 0.51 eV in r²SCAN with spin–orbit coupling. HSE06 was made self-consistent on a thin k-mesh, which can widen a narrow gap by about 0.05 eV.", "Within 0.3 eV of their bottom, the conduction bands have minima at a point near k = (0.69, 0, 0) (2 valleys), at Γ (one valley, 0.05 eV higher), at a point near k = (0, 0.72, 0) (2 valleys, 0.05 eV higher) and at a point near k = (0, 0.28, 0) (2 valleys, 0.29 eV higher). Here k is in the reciprocal axes of the conventional cell. Valleys with a barrier of under 15 meV between them count as one. Where two bands cross, the interpolation can make the crossing look like a valley.", "The sums count the calculated bands' states within 1.2 eV of the band edges, with BoltzTraP2's limit on the Fermi function's argument (fd._FD_XMAX) set to 60. For the second set, our script finds the mean squared velocity at each energy in bins of 0.005 meV, on up to eight randomly shifted k-meshes.", "BoltzTraP2 interpolated the bands from 887 k-points that symmetry leaves distinct, and misses further points near the edges by about 1 meV. The crystal's lattice planes lie up to 11.2 Å apart, so each k-point near a band edge was put on a line of 12 across the zone, at right angles to those planes. As a check, the sums were repeated with lines of half as many, and with a Fourier series that is smoother from one line to the next, each time with other random shifts. That changes the given tables of Seebeck coefficients and conductivities by 3% or less, with a coefficient's size taken as at least 86 μV/K and at most 500.", "The undoped crystal's own electrons and holes change the coefficient by 10 μV/K or more up to 10¹⁸ per cm³ at 600 K and up to 10¹⁹ at 900 K, and the second set's often at heavier doping and lower temperature too. Those values, of which some even have their sign reversed, hang on the gap, and on giving electrons and holes the same relaxation time.", "The undoped values hang on the gap, and the coefficient above all on the assumption that electrons and holes have the same relaxation time. At 600 K they hold only for a perfect crystal, since a real one's defects can outnumber so few carriers. At 300 K so few carriers cross the gap that they aren't given.", "The remaining notes are on the crystal's structure and ground state.", "In r²SCAN, a gap as narrow as this crystal's is often half the real one, or less."]}, "run_times": {"this_property": ["r²SCAN+SOC single point with band energies, 14 runs (14 atoms, 64 k-points): from 14 s (bands at 4 k-points) to 3.3 min (bands at 97 k-points) on 16 vCPUs, summing to 14 min.", "Gaussian-process model of a hybrid's correction to the bands, 3 runs: 2 to 3 s each on 4 vCPUs (AMD EPYC), summing to 7 s.", "HSE06+SOC single point with band energies, 2 runs (14 atoms, 15 k-points, light settings): 3.4 min (bands at 18 k-points) and 3.5 min (bands at 12 k-points) on 16 vCPUs (AMD EPYC).", "BoltzTraP2, band interpolation and Boltzmann transport, 3 runs (14 atoms, 7 bands): from 17 s to 30 s (both of those: 887 irreducible k-points) on 4 vCPUs (Intel Xeon), summing to 74 s.", "BoltzTraP2, band interpolation and search for valleys (14 atoms, 7 bands, 604 irreducible k-points): 13 s on 4 vCPUs (Intel Xeon).", "Together these used 5.8 vCPU-hours."]}}